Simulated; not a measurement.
{"formula": "ZnS", "space_group": "P6_3mc", "property": "Seebeck coefficient against doping and temperature", "of": {"carriers": "holes"}, "method": {"name": "Boltzmann equation at a constant relaxation time, on r²SCAN's bands with spin–orbit coupling", "program": "The DFT code and BoltzTraP2 26.3.1", "known_error": "In our only tests with gaps over 1 eV in r²SCAN, on three oxides and TiCoSb, whose gaps reach 2.2 eV, it fell short of all 14 measured coefficients, typically by a third. Our checks add no k-points between the lines that a note describes, so a value can occasionally be off by several times what they show, above all where many bands cross near an edge, as in a supercell."}, "notes": ["Each mass is that of one parabolic band with as many holes and the same conductivity or Seebeck coefficient.", "The values without an axis are for grains of all orientations side by side.", "While one sign of carrier conducts, the coefficient depends on how the relaxation time changes with energy, and not on its length. The second set of values has scattering in proportion to the density of states, which in doped crystals missed measurements by more, nearly always falling short, and sometimes had the wrong sign.", "The highest power factor is sought among the dopings of 10¹⁷ to 10²¹ per cm³ that give the coefficient the carriers' own sign, and leave the Fermi level within 0.5 eV of the gap.", "Doping only moves the Fermi level in the static crystal's bands, which is crude at 10²¹ per cm³. Phonon drag and polarons are left out, and whether the crystal can be so doped or so heated isn't calculated.", "The remaining notes are on the crystal's structure and ground state.", "The gap in r²SCAN is typically 20 to 30% too narrow, by our tests."], "structure": {"cell": {"a": 3.811, "c": 31.137}, "sites": [["Zn", "2a", 0, 0, 0], ["Zn", "2a", 0, 0, 0.2002], ["Zn", "2b", "1/3", "2/3", 0.1001], ["Zn", "2b", "1/3", "2/3", 0.4001], ["Zn", "2b", "1/3", "2/3", 0.8001], ["S", "2a", 0, 0, 0.0749], ["S", "2a", 0, 0, 0.2751], ["S", "2b", "1/3", "2/3", 0.1752], ["S", "2b", "1/3", "2/3", 0.475], ["S", "2b", "1/3", "2/3", 0.8751]], "relaxed_in": "r²SCAN", "starting_structure": "a measured one from the Crystallography Open Database"}, "values": {"net_doping_per_cm3": [1e+18, 1e+19, 1e+20, 1e+21], "seebeck_coefficient_microvolt_per_K": {"300 K": [559, 363, 189, null], "600 K": [675, 477, 285, null], "900 K": [732, 534, 338, 156]}, "seebeck_coefficient_with_scattering_by_density_of_states_microvolt_per_K": {"300 K": [476, 282, 120, null], "600 K": [601, 404, 220, null], "900 K": [668, 471, 278, null]}, "seebeck_coefficient_by_axis_microvolt_per_K": {"a": {"300 K": [563, 368, 192, 69], "600 K": [678, 481, 288, 121], "900 K": [737, 539, 343, 160]}, "c": {"300 K": [null, null, null, null], "600 K": [null, null, null, null], "900 K": [null, null, null, null]}}, "conductivity_over_relaxation_time_1e18_per_ohm_m_s": {"300 K": [0.021, 0.21, 1.9, null], "600 K": [null, null, null, null], "900 K": [null, null, null, null]}, "conductivity_over_relaxation_time_by_axis_1e18_per_ohm_m_s": {"a": {"300 K": [0.024, 0.23, 2.2, 22], "600 K": [0.022, 0.22, 2.2, 22], "900 K": [0.022, 0.22, 2.2, 22]}, "c": {"300 K": [null, null, null, null], "600 K": [null, null, null, null], "900 K": [null, null, null, null]}}, "fermi_level_below_the_valence_band_top_eV": {"300 K": [-0.1, -0.04, 0.04, 0.18], "600 K": [-0.26, -0.14, -0.01, 0.17], "900 K": [-0.45, -0.27, -0.09, 0.15]}, "conductivity_mass_in_electron_masses": {"300 K": [1.4, 1.4, 1.5, null], "600 K": [null, null, null, null], "900 K": [null, null, null, null]}, "seebeck_mass_in_electron_masses": {"300 K": [1.7, 1.7, 1.9, null], "600 K": [2.0, 2.0, 2.1, null], "900 K": [2.1, 2.1, 2.1, 2.2]}, "highest_power_factor_over_relaxation_time_1e10_W_per_m_K2_s": {"300 K": null, "600 K": null, "900 K": null}, "doping_at_that_power_factor_per_cm3": {"300 K": null, "600 K": null, "900 K": null}, "seebeck_coefficient_at_that_power_factor_microvolt_per_K": {"300 K": null, "600 K": null, "900 K": null}, "with_a_coefficient_of_at_least_100_microvolt_per_K": {"highest_power_factor_over_relaxation_time_1e10_W_per_m_K2_s": {"300 K": null}, "doping_at_that_power_factor_per_cm3": {"300 K": null}, "seebeck_coefficient_at_that_power_factor_microvolt_per_K": {"300 K": null}}, "gap_of_these_bands_eV": 2.7}, "ground_state": {"method": "r²SCAN", "program": "dft", "energy_above_hull_meV_per_atom": 0, "magnetic_order": "none"}, "notes_on_the_results": {"notes": ["The bands have a gap of 2.70 eV, against a gap of 2.72 eV without spin–orbit coupling.", "The sums count the calculated bands' states within 1.2 eV of the band edges, with BoltzTraP2's limit on the Fermi function's argument (fd._FD_XMAX) set to 60. For the second set, our script finds the mean squared velocity at each energy in bins of 0.005 meV, on up to eight randomly shifted k-meshes.", "BoltzTraP2 interpolated the bands from 129 k-points that symmetry leaves distinct, and misses further points near the edges by about 3 meV. The crystal's lattice planes lie up to 31.1 Å apart, so each k-point near a band edge was put on a line of 16 across the zone, at right angles to those planes. As a check, the sums were repeated with lines of half as many, and with a Fourier series that is smoother from one line to the next, each time with other random shifts. That changes the given tables of Seebeck coefficients and conductivities by 5% or less, with a coefficient's size taken as at least 86 μV/K and at most 500. Any that it changes by over 5%, or doesn't give, is null, as is an axis's coefficient wherever its conductivity is. So is any mass or power factor that rests on one, or itself changes by over 10%, or whose best doping isn't settled."]}, "run_times": {"this_property": ["r²SCAN+SOC single point with band energies, 4 runs (20 atoms, 36 k-points): from 19 s (bands at 10 k-points) to 4.8 min (bands at 93 k-points) on 16 vCPUs, summing to 6.2 min.", "BoltzTraP2, band interpolation and Boltzmann transport, 3 runs (20 atoms, 60 bands): from 57 s (77 irreducible k-points) to 3.2 min (129 irreducible k-points) on 4 vCPUs (AMD EPYC), summing to 6.8 min.", "Together these used 2.1 vCPU-hours."]}}